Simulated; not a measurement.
{"formula": "HfGa2Al3", "space_group": "P-4m2", "property": "electric field gradients and quadrupole couplings", "method": {"name": "r²SCAN", "program": "dft", "known_error": "In our tests on 74 crystals, 83 quadrupole couplings of various elements lay typically 10% from the measured ones, and within 25% four times in five, though small ones can be far off."}, "notes": ["The gradients are for atoms at rest. Vzz is the tensor's principal value of largest size. A coupling is the size of eQVzz/h, for the isotope's tabulated quadrupole moment Q (Stone, IAEA, INDC(NDS)-0833, 2021). A site's number counts its element's sites in the structure's order.", "Spin–orbit coupling is left out, which can move the gradients at and beside Hf. In our tests it moved some heavy elements' by next to nothing, and Bi's in Bi₂Se₃ by over half."], "caution": "Some of these results are doubtful; see the notes after them.", "values": {"sites": {"Hf": {"Vzz_1e21_V_per_m2": -16.9, "asymmetry": 0.0, "isotope": "177Hf", "quadrupole_coupling_size_MHz": 1379, "highest_NQR_line_MHz": 296}, "Ga": {"Vzz_1e21_V_per_m2": 8.51, "asymmetry": 0.48, "isotope": "69Ga", "quadrupole_coupling_size_MHz": 35.2, "highest_NQR_line_MHz": 18.2}, "Al1": {"Vzz_1e21_V_per_m2": 2.95, "asymmetry": 0.0, "Vzz_axis": "along c", "isotope": "27Al", "quadrupole_coupling_size_MHz": 10.4, "highest_NQR_line_MHz": 3.13}, "Al2": {"Vzz_1e21_V_per_m2": 2.6, "asymmetry": 0.99, "isotope": "27Al", "quadrupole_coupling_size_MHz": 9.21, "highest_NQR_line_MHz": 2.44}}}, "structure": {"cell": {"a": 4.035, "c": 6.561}, "sites": [["Hf", "1a", 0, 0, 0], ["Ga", "2g", 0, 0.5, 0.2998], ["Al", "1b", 0.5, 0.5, 0], ["Al", "2g", 0, 0.5, 0.6839]], "relaxed_in": "r²SCAN", "starting_structure": "a calculated one from the Alexandria database"}, "ground_state": {"method": "r²SCAN", "program": "dft", "energy_above_hull_meV_per_atom": 76, "magnetic_order": "none"}, "notes_on_the_results": {"notes": ["By Löwdin's projections, Al1's p orbital along the axis of Vzz holds 0.59 electrons, and the two across it 0.75 each on average; Al2's p orbital along the axis of Vzz holds 0.54 electrons, and the two across it 0.69 each on average. These counts move charge from anions to cations, so they compare only between sites with like neighbours, and to about 0.03 electron. In our tests an imbalance of under 0.2 electron followed the gradient poorly.", "At Hf and Ga, a coarser mesh of k-points may change the gradient by up to a quarter, or by 0.04 × 10²¹ V/m² where it is small.", "Where the asymmetry is near 1, Vzz's sign and axis say little."]}, "run_times": {"this_property": ["r²SCAN single point with electric field gradients (6 atoms, 3,600 k-points): 12 s on 16 vCPUs (AMD EPYC).", "r²SCAN single point with electric field gradients (6 atoms, 1,694 k-points): 30 s on 4 vCPUs (Intel Xeon).", "r²SCAN single point (6 atoms, 810 k-points): 13 s on 4 vCPUs (AMD EPYC).", "Together these used 6.1 vCPU-minutes."]}}